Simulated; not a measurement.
{"material": "amorphous SiO₂/largely crystalline HfO₂ with an oxide layer of 50% Sm and 50% V", "family": "dipole layers between amorphous silica and largely crystalline hafnia", "design": {"dopant": "Sm", "codopant": "V", "share": 50}, "added_cations_1e14_per_cm2": {"Sm": 3.63, "V": 3.63}, "method": "Learned potentials made this structure. NEP89 quenched the two films, and PET-MAD relaxed them, and then, with every mass set to 25 u, melted the middle of the stack at 5000 K, held it at 3200 K for 4.5 ps, cooled it to 1400 K in 9 ps and then to 100 K, and relaxed it. r²SCAN in our DFT code at 500 eV (PAW, Γ point, dipole correction) then relaxed it for up to 12 steps, towards 0.12 eV/Å. Atoms tagged 0 stayed where the potentials put them, and those tagged 2 moved as one body. The undoped stacks' and crystalline oxides' values were calculated beforehand in our DFT code, with the same PAW files. A threshold shift is the vacuum step of a blank, which is the same stack with a layer of HfO₂, less this stack's. The learned potential is poor for open 4f shells, so it melted Y in place of Sm, and only the DFT relaxation tells the two apart. There Sm is trivalent, with its 4f electrons held in the core, so their levels are left out of the gap.", "check_against_measurements": "This method missed its check: for six elements, differences between mean shifts were 0.32 V off, where 0.25 was allowed and predicting no change gives 0.44. That supports a large change's direction, and not its size. The other quantities are unchecked. No measured shift was compared for Sm. No measured shift was compared for V.", "limits": "There is no silicon channel, gate metal or fixed charge, and the layer was put at the interface by hand. The potentials have no explicit long-range electrostatics. PET-MAD's energies favour large dipoles more than r²SCAN's do, so it probably exaggerates differences between layers. The slab's free faces can set its gap. The melt's height is fixed by an assumed volume for each oxide, which the added thickness mostly repeats.", "note": "This is one small glass. Its step scatters from glass to glass by 0.6 to 1.2 V, depending on the layer, so only the mean of many is a prediction. A state's shares are as our DFT code divides it among the atoms, and another division would give other shares.", "caution": "Some of these results are doubtful; see the notes after them.", "zero_of_the_shifts": "The blank only adds HfO₂ to HfO₂, which should shift nothing, yet its vacuum step lies 0.26 ± 0.05 V from that of the stack with no layer, for an unknown cause. So the zero of these shifts is unsure by about that much, and those from the blank were mostly more negative than the measured ones. This layer's mean shift is negative from the blank and positive from the stack with no layer, so the calculation doesn't show which way it moves a threshold.", "threshold_shift_of_all_cells_V": {"mean": -0.241, "standard_error": 0.066, "cells": 127, "mean_from_the_stack_with_no_layer": 0.026}, "r2SCAN": {"vacuum_step_hafnia_less_silica_eV": -2.277, "slab_gap_eV": 2.236, "highest_filled_state_shares": {"O": 0.95, "Si": 0.03, "Hf": 0.0, "Sm": 0.01, "V": 0.01}, "lowest_empty_state_shares": {"O": 0.29, "Si": 0.01, "Hf": 0.01, "Sm": 0.01, "V": 0.68}, "threshold_shift_V": 0.333, "largest_force_left_eV_per_angstrom": 0.082, "dopants": {"Sm": {"effective_coordination_number": 5.83, "oxygen_bond_angstrom": 2.369, "share_of_its_oxygens_on_Si": 0.3, "share_of_its_oxygens_on_Hf": 0.45}, "V": {"effective_coordination_number": 3.71, "oxygen_bond_angstrom": 1.715, "share_of_its_oxygens_on_Si": 0.12, "share_of_its_oxygens_on_Hf": 0.5}}, "Si_O_Si_bridges": 44, "oxygens_on_one_Si": 8, "O_O_bonds": 0}, "structure_from_the_learned_potentials": {"cell_angstrom": [10.5, 10.5, 30.0], "elements": "O O O O O Si Si O Si Si Si Si O O O O O O Si O O O Si O Si Si O Si Si O O O O O O Si O O O O Si O O O O Si Si Si O O O Si Si Si O O O O O O O Si O O O Si O O Si Si O O Hf Hf O Hf Hf O Hf O O O O O Hf O O O O Hf O O Hf Hf Hf Hf Hf O Hf O O Hf Hf O O O O O O O O Hf O O Hf O Hf O O O O O Hf O O Hf O O O O O Hf O O O O Hf O Hf O O O Hf O Sm V O O O O O O O O O Sm O V O Sm O O V O O V O Sm", "tags": "111000101010110100111100010011000101110011101011010100111101110001110000212121122211121111122121111122212111222222222221211111122122211121121222111111111111111111111111", "positions_angstrom": [[7.615, 1.107, 9.883], [1.282, 7.937, 9.928], [0.597, 5.895, 12.522], [3.056, 2.138, 5.544], [9.836, 2.84, 7.837], [6.588, 8.017, 8.794], [9.896, 1.164, 13.952], [6.633, 6.939, 7.589], [2.316, 9.191, 10.165], [5.746, 5.693, 7.101], [6.277, 4.093, 12.973], [9.728, 3.36, 6.282], [9.089, 9.746, 10.829], [8.893, 10.463, 13.415], [7.892, 8.933, 8.639], [10.061, 8.218, 12.756], [4.562, 0.267, 6.711], [6.863, 2.815, 7.777], [7.196, 6.87, 11.648], [0.219, 1.564, 12.585], [7.17, 3.018, 12.03], [6.503, 7.28, 10.239], [1.737, 2.535, 6.378], [1.404, 1.349, 7.454], [3.181, 6.99, 6.957], [1.857, 6.49, 9.48], [0.522, 5.616, 8.786], [4.098, 9.515, 7.578], [9.712, 6.62, 12.779], [2.426, 9.023, 13.753], [2.936, 9.624, 8.73], [5.341, 8.984, 8.467], [10.031, 4.957, 6.408], [4.187, 0.395, 13.422], [1.696, 6.51, 6.556], [1.24, 1.39, 11.321], [3.441, 8.674, 11.208], [3.185, 6.665, 12.923], [3.284, 7.019, 8.592], [5.412, 4.876, 8.463], [8.891, 9.233, 12.355], [0.547, 1.908, 9.932], [6.344, 5.658, 12.376], [1.871, 3.975, 7.146], [2.651, 2.088, 11.747], [6.883, 3.196, 6.182], [2.146, 5.597, 12.3], [3.228, 2.89, 13.093], [3.531, 8.483, 6.455], [4.794, 3.393, 12.899], [0.426, 2.668, 5.422], [3.41, 8.252, 12.787], [5.512, 3.273, 8.577], [0.095, 1.511, 8.409], [8.717, 6.334, 11.486], [8.928, 6.209, 14.101], [2.4, 5.564, 10.683], [2.365, 4.244, 13.09], [6.562, 4.777, 6.053], [1.512, 10.34, 10.938], [5.023, 8.548, 13.159], [8.459, 10.267, 9.433], [9.449, 0.382, 8.312], [4.343, 6.039, 6.377], [8.344, 2.953, 5.574], [6.669, 1.898, 10.944], [5.555, 2.688, 10.068], [7.462, 8.364, 12.432], [0.892, 5.282, 7.248], [4.426, 1.811, 6.335], [4.299, 2.592, 7.758], [5.72, 2.302, 5.487], [7.36, 1.687, 24.148], [0.259, 2.804, 20.377], [2.107, 0.543, 24.567], [0.327, 7.846, 20.455], [3.859, 1.694, 24.148], [5.578, 9.323, 20.942], [9.2, 0.155, 19.017], [2.104, 5.797, 24.575], [0.356, 2.947, 22.569], [9.107, 8.237, 24.517], [5.661, 6.83, 20.478], [0.216, 9.16, 18.745], [3.973, 2.786, 20.435], [5.611, 0.543, 24.571], [2.135, 3.62, 16.645], [3.744, 6.416, 18.895], [3.609, 0.92, 19.779], [7.372, 2.952, 20.499], [8.809, 1.423, 17.473], [0.354, 5.472, 22.761], [3.854, 6.947, 24.145], [2.14, 10.29, 18.82], [9.107, 9.605, 23.039], [5.652, 5.518, 18.885], [7.445, 7.962, 20.388], [5.547, 4.115, 20.901], [9.065, 5.297, 18.916], [9.192, 9.329, 20.898], [9.104, 5.795, 24.578], [0.356, 1.69, 24.148], [5.608, 9.608, 23.042], [5.937, 1.63, 20.19], [5.606, 5.799, 24.575], [8.911, 1.608, 20.372], [2.041, 9.095, 17.09], [2.123, 3.52, 20.805], [7.359, 0.222, 22.75], [5.606, 2.985, 24.522], [9.108, 2.982, 24.531], [2.106, 9.611, 23.039], [2.103, 8.238, 24.511], [0.356, 8.198, 22.558], [7.357, 6.944, 24.148], [0.356, 0.225, 22.753], [9.106, 4.354, 23.056], [7.366, 2.945, 22.569], [5.603, 8.239, 24.517], [6.056, 0.351, 17.296], [3.857, 8.199, 22.559], [8.858, 4.678, 16.847], [3.726, 7.42, 17.158], [4.01, 8.963, 18.751], [1.981, 6.672, 16.586], [5.465, 10.425, 19.3], [1.986, 6.802, 20.83], [7.361, 8.194, 22.561], [3.856, 5.471, 22.762], [2.11, 9.334, 20.698], [3.86, 0.225, 22.755], [5.607, 4.359, 23.053], [2.108, 2.984, 24.523], [0.692, 1.152, 19.251], [9.131, 4.146, 20.862], [7.237, 4.084, 18.876], [0.355, 6.946, 24.145], [9.093, 6.752, 20.574], [3.699, 7.721, 20.505], [9.105, 0.538, 24.569], [0.157, 6.65, 18.598], [7.359, 5.471, 22.761], [2.104, 4.358, 23.052], [3.858, 2.947, 22.566], [7.133, 2.306, 15.897], [5.586, 10.208, 13.151], [7.407, 9.58, 19.086], [0.424, 0.835, 15.174], [2.965, 1.126, 17.277], [10.465, 3.77, 18.698], [7.168, 8.421, 16.184], [6.803, 4.161, 14.519], [7.432, 6.631, 18.659], [4.951, 2.868, 16.184], [9.985, 7.798, 16.227], [10.376, 2.914, 16.601], [4.179, 3.603, 18.595], [3.523, 2.806, 17.072], [5.364, 6.212, 16.938], [7.635, 6.068, 15.706], [2.897, 2.124, 14.454], [6.484, 0.234, 14.678], [6.1, 9.647, 16.055], [6.137, 0.565, 11.757], [4.538, 8.983, 15.949], [0.706, 7.704, 17.24], [8.992, 2.311, 14.702], [2.48, 0.112, 15.153]]}, "structure_after_r2SCAN": {"cell_angstrom": [10.5, 10.5, 30.0], "elements": "O O O O O Si Si O Si Si Si Si O O O O O O Si O O O Si O Si Si O Si Si O O O O O O Si O O O O Si O O O O Si Si Si O O O Si Si Si O O O O O O O Si O O O Si O O Si Si O O Hf Hf O Hf Hf O Hf O O O O O Hf O O O O Hf O O Hf Hf Hf Hf Hf O Hf O O Hf Hf O O O O O O O O Hf O O Hf O Hf O O O O O Hf O O Hf O O O O O Hf O O O O Hf O Hf O O O Hf O Sm V O O O O O O O O O Sm O V O Sm O O V O O V O Sm", "tags": "111000101010110100111100010011000101110011101011010100111101110001110000212121122211121111122121111122212111222222222221211111122122211121121222111111111111111111111111", "positions_angstrom": [[7.64, 1.085, 9.867], [1.31, 7.857, 9.963], [0.741, 5.93, 12.332], [3.056, 2.138, 5.544], [9.836, 2.84, 7.837], [6.588, 8.017, 8.794], [9.79, 1.04, 13.798], [6.633, 6.939, 7.589], [2.35, 9.111, 10.144], [5.746, 5.693, 7.101], [6.281, 4.003, 12.89], [9.728, 3.36, 6.282], [9.114, 9.687, 10.788], [8.779, 10.356, 13.314], [7.892, 8.933, 8.639], [10.063, 8.141, 12.711], [4.562, 0.267, 6.711], [6.863, 2.815, 7.777], [7.258, 6.758, 11.538], [0.172, 1.449, 12.487], [7.158, 2.878, 12.018], [6.491, 7.233, 10.199], [1.737, 2.535, 6.378], [1.404, 1.349, 7.454], [3.181, 6.99, 6.957], [1.884, 6.428, 9.458], [0.522, 5.616, 8.786], [4.098, 9.515, 7.578], [9.8, 6.527, 12.604], [2.429, 8.57, 13.632], [2.936, 9.624, 8.73], [5.341, 8.984, 8.467], [10.031, 4.957, 6.408], [4.003, 0.205, 13.174], [1.696, 6.51, 6.556], [1.253, 1.299, 11.284], [3.514, 8.551, 11.121], [3.43, 6.379, 12.716], [3.284, 7.019, 8.592], [5.412, 4.876, 8.463], [8.874, 9.116, 12.279], [0.587, 1.866, 9.919], [6.415, 5.53, 12.23], [1.871, 3.975, 7.146], [2.647, 1.977, 11.782], [6.883, 3.196, 6.182], [2.239, 5.434, 12.166], [3.24, 2.804, 13.087], [3.531, 8.483, 6.455], [4.774, 3.334, 12.847], [0.426, 2.668, 5.422], [3.512, 7.984, 12.647], [5.512, 3.273, 8.577], [0.095, 1.511, 8.409], [8.796, 6.29, 11.302], [9.038, 5.952, 13.865], [2.47, 5.387, 10.55], [2.302, 4.114, 13.052], [6.562, 4.777, 6.053], [1.56, 10.251, 10.95], [5.076, 8.394, 13.065], [8.473, 10.246, 9.417], [9.449, 0.382, 8.312], [4.343, 6.039, 6.377], [8.344, 2.953, 5.574], [6.637, 1.82, 10.893], [5.54, 2.666, 10.058], [7.488, 8.215, 12.364], [0.892, 5.282, 7.248], [4.426, 1.811, 6.335], [4.299, 2.592, 7.758], [5.72, 2.302, 5.487], [7.195, 1.239, 23.806], [0.091, 2.415, 20.085], [1.942, 0.096, 24.226], [0.168, 7.454, 20.12], [3.694, 1.246, 23.806], [5.418, 8.864, 20.614], [9.052, -0.229, 18.728], [1.939, 5.349, 24.234], [0.192, 2.499, 22.227], [8.942, 7.789, 24.175], [5.484, 6.403, 20.068], [0.075, 8.781, 18.419], [3.818, 2.441, 20.065], [5.447, 0.096, 24.229], [2.156, 3.704, 16.352], [3.546, 6.083, 18.485], [3.466, 0.561, 19.434], [7.186, 2.565, 20.149], [8.789, 1.072, 17.262], [0.19, 5.025, 22.419], [3.69, 6.499, 23.803], [1.995, 9.966, 18.544], [8.943, 9.157, 22.697], [5.421, 5.127, 18.452], [7.27, 7.538, 20.034], [5.412, 3.725, 20.568], [8.932, 4.908, 18.617], [9.04, 8.908, 20.57], [8.94, 5.347, 24.236], [0.191, 1.242, 23.806], [5.444, 9.16, 22.701], [5.757, 1.221, 19.982], [5.442, 5.352, 24.233], [8.723, 1.22, 20.073], [1.892, 8.833, 16.799], [1.96, 3.136, 20.507], [7.195, -0.226, 22.408], [5.442, 2.538, 24.181], [8.943, 2.534, 24.189], [1.941, 9.163, 22.697], [1.939, 7.79, 24.169], [0.191, 7.751, 22.216], [7.193, 6.496, 23.806], [0.191, -0.222, 22.411], [8.942, 3.906, 22.714], [7.202, 2.497, 22.227], [5.438, 7.792, 24.175], [5.902, 0.21, 17.13], [3.693, 7.751, 22.217], [8.753, 4.33, 16.59], [3.58, 7.169, 16.804], [3.853, 8.621, 18.443], [1.786, 6.474, 16.198], [5.319, 10.06, 19.029], [1.828, 6.41, 20.454], [7.197, 7.746, 22.219], [3.691, 5.024, 22.42], [1.953, 8.942, 20.378], [3.696, -0.223, 22.413], [5.442, 3.912, 22.711], [1.944, 2.537, 24.181], [0.532, 0.752, 19.043], [8.922, 3.752, 20.521], [7.036, 3.596, 18.418], [0.19, 6.498, 23.803], [8.941, 6.35, 20.243], [3.547, 7.329, 20.148], [8.941, 0.091, 24.227], [-0.021, 6.295, 18.227], [7.194, 5.023, 22.42], [1.939, 3.91, 22.71], [3.694, 2.499, 22.224], [7.211, 2.464, 16.029], [5.464, 10.1, 12.974], [7.246, 9.18, 18.781], [0.335, 0.62, 14.978], [2.624, 1.058, 17.007], [10.4, 3.453, 18.449], [7.081, 8.37, 15.963], [6.785, 4.14, 14.415], [7.302, 6.207, 18.299], [4.959, 2.813, 15.982], [9.768, 7.553, 15.941], [10.52, 2.628, 16.321], [4.046, 3.303, 18.281], [3.39, 2.622, 16.567], [5.222, 6.006, 16.597], [7.667, 6.041, 15.5], [2.965, 2.046, 14.499], [6.315, 0.131, 14.458], [5.977, 9.562, 15.839], [6.037, 0.456, 11.59], [4.425, 8.846, 15.771], [0.52, 7.425, 16.931], [8.994, 2.233, 14.546], [2.395, -0.191, 14.923]]}, "notes_on_the_results": {"known_limit": "Where our DFT code holds a lanthanide's 4f shell in the core, it uses pslibrary's PAW files with an added f projector. That projector was set by agreement with VASP, so a repeat in VASP isn't wholly independent. "}, "run_times": ["melt and quench of 2 cells with the learned potential PET-MAD, 64 runs (168 atoms): 2,203 to 5,305 s each on 4 vCPUs (AMD EPYC, Intel Xeon).", "r²SCAN relaxation in our DFT code, 128 runs (168 atoms): 153 to 782 s each on 16 vCPUs (AMD EPYC, Intel Xeon).", "HSE06 single point in our DFT code, 4 runs (168 atoms): 536 to 917 s each on 16 vCPUs (AMD EPYC)."]}